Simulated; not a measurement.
{"formula": "Cu2Si2As3P", "space_group": "C2", "property": "lattice thermal conductivity", "of": {"temperature_K": 300}, "method": {"name": "the phonons' Boltzmann equation with three-phonon, four-phonon and isotope scattering but none by electrons, and wave-like tunnelling between branches, on forces from r²SCAN", "program": "The DFT code, phono3py 4.13 and FourPhonon 1.3, with our own scripts for the force constants", "known_error": "In our test on six metals, against the lattice's part in published calculations that have the electrons' scattering, three came within 15% and three were about 2 to 4 times too high, and four carbides and nitrides that we checked for their high values were 4 to 9 times too high."}, "notes": ["As and P are ordered here on sites with like surroundings, over which a real sample may mix them at random. The conductivity is the ordered model's. Scattering by disorder is left out, so the disordered alloy's may be several times lower, above all where it mixes unlike masses.", "The conductivity is a mean over directions, for the perfect lattice as it is at 0 K, whether or not that survives to this temperature.", "The force constants were fitted to the forces in 178 randomly displaced supercells, without the long-range forces of Born charges, which need a gap.", "In r²SCAN the crystal has no gap, or one of under 0.1 eV. Heat that electrons carry, which is most of a good metal's, is left out, and so is their scattering of phonons. In our test, InAs, InSb and black phosphorus, whose calculated gaps are under 0.1 eV, came within 13% of their measured conductivities. Cu, TiC and θ-TaN came within 15% of the lattice's part in published calculations that have that scattering, but W was 4 times as high. Al was about 2 to 3.5 times as high as published even without it.", "The strongest bonds set the cubic forces' share, which says little of a loosely held atom.", "The carriers' medians are weighted by the heat that each mode carries, and that of the free path needn't be the product of the other two. These medians follow whichever modes still carry the heat, so more scattering can raise them.", "Branches are counted from the lowest at each wavevector.", "The phonons' mesh has 1,430 wavevectors, and a listed mode's share of the heat is that of all its equivalent wavevectors together. The modes nearest Γ also stand for the longer waves that the mesh misses, so their shares, and those of the lowest frequencies, depend on the mesh.", "Tunnelling between branches is in the conductivity, and is left out of the shares of the heat and of the medians. Tunnelling isn't calculated again for any figure in grains, with one isotope or without four-phonon scattering.", "The grains' walls are taken to scatter every phonon.", "The heat capacity and the diffusivity too are the vibrations' alone.", "The supercells' electrons are smeared by 0.2 eV, which weakens any anomaly that comes from the Fermi surface.", "Wavevectors q are in the reciprocal axes of the conventional cell."], "caution": "Some of these results are doubtful; see the notes after them.", "values": {"conductivity_W_per_m_K": 10, "conductivity_by_axis_W_per_m_K": {"a": 11, "b": 11, "c": 8.2}, "principal_conductivities_W_per_m_K": [8.2, 11, 11], "isotopically_pure_conductivity_W_per_m_K": 10, "conductivity_in_100_nm_grains_W_per_m_K": 5.1, "lattice_thermal_diffusivity_mm2_per_s": 5.3, "isochoric_heat_capacity_MJ_per_m3_K": 1.89, "heat_carriers": {"median_free_path_nm": 98, "median_speed_km_per_s": 2.4, "median_lifetime_ps": 33, "percent_of_heat_capacity_that_carries_half_the_heat": 0.97}, "frequency_below_which_heat_is_carried_cm-1": {"50%": 49, "90%": 105}, "percent_of_heat_by_frequency_cm-1": {"0 to 20": 13, "20 to 40": 23, "40 to 60": 29, "60 to 80": 17, "80 to 100": 7, "100 to 120": 5, "120 to 140": 2, "140 to 160": 2, "over 160": 3}, "percent_of_heat_by_branch": {"1": 24, "2": 34, "3": 24, "4": 3, "5": 3, "6": 2, "7 to 24": 10}, "modes_that_carry_the_most_heat": [{"branch": 2, "at": "q = (0, 0, 1/13)", "equivalent_wavevectors": 2, "frequency_cm-1": 17, "speed_km_per_s": 3.1, "lifetime_ps": 440, "percent_of_heat": 2.6}, {"branch": 3, "at": "q = (0, 1/11, 1/13)", "equivalent_wavevectors": 4, "frequency_cm-1": 41, "speed_km_per_s": 5.2, "lifetime_ps": 75, "percent_of_heat": 2.3}, {"branch": 3, "at": "q = (1/5, 0, 0)", "equivalent_wavevectors": 2, "frequency_cm-1": 32, "speed_km_per_s": 4.9, "lifetime_ps": 130, "percent_of_heat": 2.3}, {"branch": 3, "at": "q = (1/5, 1/11, 0)", "equivalent_wavevectors": 4, "frequency_cm-1": 45, "speed_km_per_s": 5.2, "lifetime_ps": 65, "percent_of_heat": 2.0}, {"branch": 3, "at": "q = (0, 1/11, 0)", "equivalent_wavevectors": 2, "frequency_cm-1": 27, "speed_km_per_s": 5.0, "lifetime_ps": 120, "percent_of_heat": 2.0}, {"branch": 3, "at": "q = (1/5, 1/11, −1/13)", "equivalent_wavevectors": 4, "frequency_cm-1": 45, "speed_km_per_s": 5.2, "lifetime_ps": 54, "percent_of_heat": 1.7}, {"branch": 2, "at": "q = (0, 1/11, 0)", "equivalent_wavevectors": 2, "frequency_cm-1": 17, "speed_km_per_s": 2.9, "lifetime_ps": 270, "percent_of_heat": 1.6}, {"branch": 1, "at": "q = (0, 1/11, 0)", "equivalent_wavevectors": 2, "frequency_cm-1": 16, "speed_km_per_s": 3.0, "lifetime_ps": 240, "percent_of_heat": 1.5}], "heat_capacity_weighted_anharmonic_linewidth_percent_of_frequency": 0.96, "cubic_forces_at_classical_thermal_displacements_percent_of_harmonic": 21, "four_phonon_percent_of_heat_carrying_phonons_scattering": 10, "tunnelling_percent_of_conductivity": 1}, "structure": {"cell": {"a": 11.76, "b": 5.562, "c": 5.335, "beta": 115.98}, "sites": [["Cu", "4c", 0.1162, 0, 0.8552], ["Si", "4c", 0.1246, 0.518, 0.3801], ["As", "2a", 0, 0.2645, 0], ["As", "4c", 0.2493, 0.2654, 0.7605], ["P", "2b", 0, 0.756, 0.5]], "relaxed_in": "r²SCAN", "starting_structure": "a calculated one from the Open Quantum Materials Database"}, "ground_state": {"method": "r²SCAN", "program": "dft", "energy_above_hull_meV_per_atom": 51, "magnetic_order": "none"}, "notes_on_the_results": {"notes": ["Its phonons live so long that scattering by electrons, which is left out, may well dominate. So the conductivity may be several times too high, and fall too fast with temperature.", "The direction of the lowest principal value lies 1° from c.", "The conductivity would be 11% higher without four-phonon scattering, and 1% lower in the relaxation-time approximation.", "Our own correction for the longest sound waves, which phono3py's mesh samples poorly, gives 12% of the conductivity.", "A separate calculation of its harmonic spectrum, by frozen waves, found no imaginary mode at its own wavevectors."]}, "run_times": {"this_property": ["Drawing of randomly displaced supercells: 2 s on 4 vCPUs (AMD EPYC).", "r²SCAN single point, 182 runs: from 11 s (24 atoms, 32 k-points) to 2.4 min (40 atoms, 4×4×4 k-mesh) on 16 vCPUs, summing to 2.4 h.", "phono3py and FourPhonon, phonon Boltzmann transport with three-phonon scattering and randomly sampled four-phonon processes, after a fit of force constants to given forces (8 atoms, 1,430 three-phonon q-points): 6.5 min on 16 vCPUs (AMD EPYC).", "Together these used 40 vCPU-hours."]}}